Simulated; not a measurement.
{"series": "A free film of ZrO2, 6 layers of cations thick, with 8 in each, at its crystal's own lattice, doped with 1 × (2 Y for Zr and 1 O vacancy) in the cell", "what_changes": "the phase and its face", "about": "These values are gathered from the members' own records, and the series may have further members that aren't given here. A pair of members is compared in the methods that have both. The methods disagree on it if two put it in opposite orders, each by more than any stated margin, and it's otherwise too close to tell if one is within that margin. Signs are counted likewise. A percentage is null where the mean size is within the margin. Agreement between methods doesn't show that they're right.", "quantities": [{"quantity": "the segregation energy from the middle to the top layer, in eV for each atom of the first-named dopant", "methods_and_checks": ["Single points, in VASP unless another code is named, on r²SCAN+rVV10 structures that the learned potential PET-MAD searched, at 0 K with static nuclei. One-shot HSE06 is HSE06's energy and levels on r²SCAN+rVV10's orbitals, without self-consistency. Each member is in the lowest form that was found to keep its phase and its dopants' depth, and their sites in those needn't be alike. r²SCAN+rVV10's segregation energies, against 4 estimated from annealed surfaces (Y in ZrO2 and Al2O3, Ca in MgO and Mg in Al2O3): 143% off on average (our mark is 50%), and 3 are too large in size; 4 of 4 have the right sign. This missed our marks. Their trends across dopants, and the solution energies, are unchecked. A search with twice the effort, from another seed, found a lower form, by over 0.05 eV a cell, in 3 of 35 of the dopants' depths that keep their phase. The largest gain was 1.05 eV a cell, or 70% of their mean solution energy."], "members": [{"member": "monoclinic (P2₁/c), (-111)", "note": "Its record lists doubts. With the dopants in the second layer, the O vacancy has ended at or partly at the top face, so the values there include its own segregation.", "r²SCAN+rVV10": -1.127, "r²SCAN": -1.064, "PBEsol": -1.028, "LDA": -1.104, "one-shot HSE06": -1.044}, {"member": "polar orthorhombic (Pca2₁), (111), with 2 × (OH⁻ added on the polarisation's positive face and H⁺ added on its negative one)", "note": "Its record lists doubts. Its top is the polarisation's negative face.", "r²SCAN+rVV10": -1.133, "r²SCAN": -1.111, "PBEsol": -1.006, "LDA": -0.975, "one-shot HSE06": -1.108}, {"member": "tetragonal (P4₂/nmc), (101)", "r²SCAN+rVV10": -0.88, "r²SCAN": -0.854, "PBEsol": -0.772, "LDA": -0.796, "one-shot HSE06": -0.849}], "agreement": {"margin": 0.03, "all methods": {"on_each_member's_sign": {"agree": 3, "disagree": 0}, "on_each_pair's_order": {"agree": 2, "disagree": 1}}, "r²SCAN against r²SCAN+rVV10": {"on_each_member's_sign": {"agree": 3, "disagree": 0}, "on_each_pair's_order": {"agree": 2, "disagree": 0, "too_close_to_tell": 1}, "mean_difference": 0.037, "mean_absolute_difference_as_percent_of_the_mean_size": 3.5, "mean_absolute_difference_in_changes_between_members_as_percent_of_their_mean_size": 16.2}, "PBEsol against r²SCAN+rVV10": {"on_each_member's_sign": {"agree": 3, "disagree": 0}, "on_each_pair's_order": {"agree": 2, "disagree": 0, "too_close_to_tell": 1}, "mean_difference": 0.111, "mean_absolute_difference_as_percent_of_the_mean_size": 10.6, "mean_absolute_difference_in_changes_between_members_as_percent_of_their_mean_size": 11.1}, "LDA against r²SCAN+rVV10": {"on_each_member's_sign": {"agree": 3, "disagree": 0}, "on_each_pair's_order": {"agree": 2, "disagree": 0, "too_close_to_tell": 1}, "mean_difference": 0.0883, "mean_absolute_difference_as_percent_of_the_mean_size": 8.4, "mean_absolute_difference_in_changes_between_members_as_percent_of_their_mean_size": 53.4}, "one-shot HSE06 against r²SCAN+rVV10": {"on_each_member's_sign": {"agree": 3, "disagree": 0}, "on_each_pair's_order": {"agree": 2, "disagree": 0, "too_close_to_tell": 1}, "mean_difference": 0.0463, "mean_absolute_difference_as_percent_of_the_mean_size": 4.4, "mean_absolute_difference_in_changes_between_members_as_percent_of_their_mean_size": 22.9}}}, {"quantity": "the segregation energy from the middle to the second layer, in eV for each atom of the first-named dopant", "methods_and_checks": ["Single points, in VASP unless another code is named, on r²SCAN+rVV10 structures that the learned potential PET-MAD searched, at 0 K with static nuclei. One-shot HSE06 is HSE06's energy and levels on r²SCAN+rVV10's orbitals, without self-consistency. Each member is in the lowest form that was found to keep its phase and its dopants' depth, and their sites in those needn't be alike. r²SCAN+rVV10's segregation energies, against 4 estimated from annealed surfaces (Y in ZrO2 and Al2O3, Ca in MgO and Mg in Al2O3): 143% off on average (our mark is 50%), and 3 are too large in size; 4 of 4 have the right sign. This missed our marks. Their trends across dopants, and the solution energies, are unchecked. A search with twice the effort, from another seed, found a lower form, by over 0.05 eV a cell, in 3 of 35 of the dopants' depths that keep their phase. The largest gain was 1.05 eV a cell, or 70% of their mean solution energy."], "members": [{"member": "monoclinic (P2₁/c), (-111)", "note": "Its record lists doubts. With the dopants in the second layer, the O vacancy has ended at or partly at the top face, so the values there include its own segregation.", "r²SCAN+rVV10": -0.344, "r²SCAN": -0.298, "PBEsol": -0.284, "LDA": -0.34, "one-shot HSE06": -0.288}, {"member": "tetragonal (P4₂/nmc), (101)", "r²SCAN+rVV10": -0.605, "r²SCAN": -0.582, "PBEsol": -0.564, "LDA": -0.634, "one-shot HSE06": -0.579}], "agreement": {"margin": 0.03, "all methods": {"on_each_member's_sign": {"agree": 2, "disagree": 0}, "on_each_pair's_order": {"agree": 1, "disagree": 0}}, "r²SCAN against r²SCAN+rVV10": {"on_each_member's_sign": {"agree": 2, "disagree": 0}, "on_each_pair's_order": {"agree": 1, "disagree": 0}, "mean_difference": 0.0345, "mean_absolute_difference_as_percent_of_the_mean_size": 7.3, "mean_absolute_difference_in_changes_between_members_as_percent_of_their_mean_size": 8.8}, "PBEsol against r²SCAN+rVV10": {"on_each_member's_sign": {"agree": 2, "disagree": 0}, "on_each_pair's_order": {"agree": 1, "disagree": 0}, "mean_difference": 0.0505, "mean_absolute_difference_as_percent_of_the_mean_size": 10.6, "mean_absolute_difference_in_changes_between_members_as_percent_of_their_mean_size": 7.3}, "LDA against r²SCAN+rVV10": {"on_each_member's_sign": {"agree": 2, "disagree": 0}, "on_each_pair's_order": {"agree": 1, "disagree": 0}, "mean_difference": -0.0125, "mean_absolute_difference_as_percent_of_the_mean_size": 3.5, "mean_absolute_difference_in_changes_between_members_as_percent_of_their_mean_size": 12.6}, "one-shot HSE06 against r²SCAN+rVV10": {"on_each_member's_sign": {"agree": 2, "disagree": 0}, "on_each_pair's_order": {"agree": 1, "disagree": 0}, "mean_difference": 0.041, "mean_absolute_difference_as_percent_of_the_mean_size": 8.6, "mean_absolute_difference_in_changes_between_members_as_percent_of_their_mean_size": 11.5}}}, {"quantity": "the segregation energy from the second to the top layer, in eV for each atom of the first-named dopant", "methods_and_checks": ["Single points, in VASP unless another code is named, on r²SCAN+rVV10 structures that the learned potential PET-MAD searched, at 0 K with static nuclei. One-shot HSE06 is HSE06's energy and levels on r²SCAN+rVV10's orbitals, without self-consistency. Each member is in the lowest form that was found to keep its phase and its dopants' depth, and their sites in those needn't be alike. r²SCAN+rVV10's segregation energies, against 4 estimated from annealed surfaces (Y in ZrO2 and Al2O3, Ca in MgO and Mg in Al2O3): 143% off on average (our mark is 50%), and 3 are too large in size; 4 of 4 have the right sign. This missed our marks. Their trends across dopants, and the solution energies, are unchecked. A search with twice the effort, from another seed, found a lower form, by over 0.05 eV a cell, in 3 of 35 of the dopants' depths that keep their phase. The largest gain was 1.05 eV a cell, or 70% of their mean solution energy."], "members": [{"member": "monoclinic (P2₁/c), (-111)", "note": "Its record lists doubts. With the dopants in the second layer, the O vacancy has ended at or partly at the top face, so the values there include its own segregation.", "r²SCAN+rVV10": -0.782, "r²SCAN": -0.766, "PBEsol": -0.744, "LDA": -0.764, "one-shot HSE06": -0.757}, {"member": "tetragonal (P4₂/nmc), (101)", "r²SCAN+rVV10": -0.276, "r²SCAN": -0.272, "PBEsol": -0.208, "LDA": -0.163, "one-shot HSE06": -0.27}], "agreement": {"margin": 0.03, "all methods": {"on_each_member's_sign": {"agree": 2, "disagree": 0}, "on_each_pair's_order": {"agree": 1, "disagree": 0}}, "r²SCAN against r²SCAN+rVV10": {"on_each_member's_sign": {"agree": 2, "disagree": 0}, "on_each_pair's_order": {"agree": 1, "disagree": 0}, "mean_difference": 0.01, "mean_absolute_difference_as_percent_of_the_mean_size": 1.9, "mean_absolute_difference_in_changes_between_members_as_percent_of_their_mean_size": 2.4}, "PBEsol against r²SCAN+rVV10": {"on_each_member's_sign": {"agree": 2, "disagree": 0}, "on_each_pair's_order": {"agree": 1, "disagree": 0}, "mean_difference": 0.053, "mean_absolute_difference_as_percent_of_the_mean_size": 10.0, "mean_absolute_difference_in_changes_between_members_as_percent_of_their_mean_size": 5.9}, "LDA against r²SCAN+rVV10": {"on_each_member's_sign": {"agree": 2, "disagree": 0}, "on_each_pair's_order": {"agree": 1, "disagree": 0}, "mean_difference": 0.0655, "mean_absolute_difference_as_percent_of_the_mean_size": 12.4, "mean_absolute_difference_in_changes_between_members_as_percent_of_their_mean_size": 18.8}, "one-shot HSE06 against r²SCAN+rVV10": {"on_each_member's_sign": {"agree": 2, "disagree": 0}, "on_each_pair's_order": {"agree": 1, "disagree": 0}, "mean_difference": 0.0155, "mean_absolute_difference_as_percent_of_the_mean_size": 2.9, "mean_absolute_difference_in_changes_between_members_as_percent_of_their_mean_size": 3.8}}}, {"quantity": "the solution energy in the middle, against the dopants' and the host's own compounds, in eV for each atom of the first-named dopant", "methods_and_checks": ["Single points, in VASP unless another code is named, on r²SCAN+rVV10 structures that the learned potential PET-MAD searched, at 0 K with static nuclei. One-shot HSE06 is HSE06's energy and levels on r²SCAN+rVV10's orbitals, without self-consistency. Each member is in the lowest form that was found to keep its phase and its dopants' depth, and their sites in those needn't be alike. r²SCAN+rVV10's segregation energies, against 4 estimated from annealed surfaces (Y in ZrO2 and Al2O3, Ca in MgO and Mg in Al2O3): 143% off on average (our mark is 50%), and 3 are too large in size; 4 of 4 have the right sign. This missed our marks. Their trends across dopants, and the solution energies, are unchecked. A search with twice the effort, from another seed, found a lower form, by over 0.05 eV a cell, in 3 of 35 of the dopants' depths that keep their phase. The largest gain was 1.05 eV a cell, or 70% of their mean solution energy."], "members": [{"member": "monoclinic (P2₁/c), (-111)", "note": "Its record lists doubts. With the dopants in the second layer, the O vacancy has ended at or partly at the top face, so the values there include its own segregation.", "r²SCAN+rVV10": 0.752, "r²SCAN": 0.725, "PBEsol": 0.662, "LDA": 0.66, "one-shot HSE06": 0.666}, {"member": "polar orthorhombic (Pca2₁), (111), with 2 × (OH⁻ added on the polarisation's positive face and H⁺ added on its negative one)", "note": "Its record lists doubts. Its top is the polarisation's negative face.", "r²SCAN+rVV10": 0.516, "r²SCAN": 0.515, "PBEsol": 0.441, "LDA": 0.385, "one-shot HSE06": 0.487}, {"member": "tetragonal (P4₂/nmc), (101)", "r²SCAN+rVV10": 0.045, "r²SCAN": 0.017, "PBEsol": -0.001, "LDA": 0.045, "one-shot HSE06": -0.012}], "agreement": {"margin": 0.03, "all methods": {"on_each_member's_sign": {"agree": 2, "disagree": 0, "too_close_to_tell": 1}, "on_each_pair's_order": {"agree": 3, "disagree": 0}}, "r²SCAN against r²SCAN+rVV10": {"on_each_member's_sign": {"agree": 2, "disagree": 0, "too_close_to_tell": 1}, "on_each_pair's_order": {"agree": 3, "disagree": 0}, "mean_difference": -0.0187, "mean_absolute_difference_as_percent_of_the_mean_size": 4.3, "mean_absolute_difference_in_changes_between_members_as_percent_of_their_mean_size": 3.8}, "PBEsol against r²SCAN+rVV10": {"on_each_member's_sign": {"agree": 2, "disagree": 0, "too_close_to_tell": 1}, "on_each_pair's_order": {"agree": 3, "disagree": 0}, "mean_difference": -0.0703, "mean_absolute_difference_as_percent_of_the_mean_size": 16.1, "mean_absolute_difference_in_changes_between_members_as_percent_of_their_mean_size": 6.2}, "LDA against r²SCAN+rVV10": {"on_each_member's_sign": {"agree": 3, "disagree": 0}, "on_each_pair's_order": {"agree": 3, "disagree": 0}, "mean_difference": -0.0743, "mean_absolute_difference_as_percent_of_the_mean_size": 17.0, "mean_absolute_difference_in_changes_between_members_as_percent_of_their_mean_size": 18.5}, "one-shot HSE06 against r²SCAN+rVV10": {"on_each_member's_sign": {"agree": 2, "disagree": 0, "too_close_to_tell": 1}, "on_each_pair's_order": {"agree": 3, "disagree": 0}, "mean_difference": -0.0573, "mean_absolute_difference_as_percent_of_the_mean_size": 13.1, "mean_absolute_difference_in_changes_between_members_as_percent_of_their_mean_size": 8.1}}}, {"quantity": "the solution energy in the top layer, against the dopants' and the host's own compounds, in eV for each atom of the first-named dopant", "methods_and_checks": ["Single points, in VASP unless another code is named, on r²SCAN+rVV10 structures that the learned potential PET-MAD searched, at 0 K with static nuclei. One-shot HSE06 is HSE06's energy and levels on r²SCAN+rVV10's orbitals, without self-consistency. Each member is in the lowest form that was found to keep its phase and its dopants' depth, and their sites in those needn't be alike. r²SCAN+rVV10's segregation energies, against 4 estimated from annealed surfaces (Y in ZrO2 and Al2O3, Ca in MgO and Mg in Al2O3): 143% off on average (our mark is 50%), and 3 are too large in size; 4 of 4 have the right sign. This missed our marks. Their trends across dopants, and the solution energies, are unchecked. A search with twice the effort, from another seed, found a lower form, by over 0.05 eV a cell, in 3 of 35 of the dopants' depths that keep their phase. The largest gain was 1.05 eV a cell, or 70% of their mean solution energy."], "members": [{"member": "monoclinic (P2₁/c), (-111)", "note": "Its record lists doubts. With the dopants in the second layer, the O vacancy has ended at or partly at the top face, so the values there include its own segregation.", "r²SCAN+rVV10": -0.375, "r²SCAN": -0.34, "PBEsol": -0.367, "LDA": -0.444, "one-shot HSE06": -0.378}, {"member": "polar orthorhombic (Pca2₁), (111), with 2 × (OH⁻ added on the polarisation's positive face and H⁺ added on its negative one)", "note": "Its record lists doubts. Its top is the polarisation's negative face.", "r²SCAN+rVV10": -0.617, "r²SCAN": -0.596, "PBEsol": -0.565, "LDA": -0.589, "one-shot HSE06": -0.621}, {"member": "tetragonal (P4₂/nmc), (101)", "r²SCAN+rVV10": -0.835, "r²SCAN": -0.837, "PBEsol": -0.773, "LDA": -0.751, "one-shot HSE06": -0.861}], "agreement": {"margin": 0.03, "all methods": {"on_each_member's_sign": {"agree": 3, "disagree": 0}, "on_each_pair's_order": {"agree": 3, "disagree": 0}}, "r²SCAN against r²SCAN+rVV10": {"on_each_member's_sign": {"agree": 3, "disagree": 0}, "on_each_pair's_order": {"agree": 3, "disagree": 0}, "mean_difference": 0.018, "mean_absolute_difference_as_percent_of_the_mean_size": 3.2, "mean_absolute_difference_in_changes_between_members_as_percent_of_their_mean_size": 8.0}, "PBEsol against r²SCAN+rVV10": {"on_each_member's_sign": {"agree": 3, "disagree": 0}, "on_each_pair's_order": {"agree": 3, "disagree": 0}, "mean_difference": 0.0407, "mean_absolute_difference_as_percent_of_the_mean_size": 6.7, "mean_absolute_difference_in_changes_between_members_as_percent_of_their_mean_size": 11.7}, "LDA against r²SCAN+rVV10": {"on_each_member's_sign": {"agree": 3, "disagree": 0}, "on_each_pair's_order": {"agree": 3, "disagree": 0}, "mean_difference": 0.0143, "mean_absolute_difference_as_percent_of_the_mean_size": 9.9, "mean_absolute_difference_in_changes_between_members_as_percent_of_their_mean_size": 33.3}, "one-shot HSE06 against r²SCAN+rVV10": {"on_each_member's_sign": {"agree": 3, "disagree": 0}, "on_each_pair's_order": {"agree": 3, "disagree": 0}, "mean_difference": -0.011, "mean_absolute_difference_as_percent_of_the_mean_size": 1.8, "mean_absolute_difference_in_changes_between_members_as_percent_of_their_mean_size": 5.0}}}, {"quantity": "the change in the top's vacuum level over the bottom's, with the dopants in the top layer, in eV", "methods_and_checks": [{"for": ["monoclinic (P2₁/c), (-111)", "tetragonal (P4₂/nmc), (101)"], "about": "Single points, in VASP unless another code is named, on r²SCAN+rVV10 structures that the learned potential PET-MAD searched, at 0 K with static nuclei. One-shot HSE06 is HSE06's energy and levels on r²SCAN+rVV10's orbitals, without self-consistency. Each member is in the lowest form that was found to keep its phase and its dopants' depth, and their sites in those needn't be alike. It hasn't been checked against measurements. A search with twice the effort, from another seed, found a lower form, by over 0.05 eV a cell, in 3 of 35 of the dopants' depths that keep their phase. The largest gain was 1.05 eV a cell, or 70% of their mean solution energy. A doped film often has several nearly tied forms, and which is lowest can change the vacuum's step by 1 eV, or as much as its whole size."}, {"for": ["polar orthorhombic (Pca2₁), (111), with 2 × (OH⁻ added on the polarisation's positive face and H⁺ added on its negative one)"], "about": "Single points, in VASP unless another code is named, on r²SCAN+rVV10 structures that the learned potential PET-MAD searched, at 0 K with static nuclei. One-shot HSE06 is HSE06's energy and levels on r²SCAN+rVV10's orbitals, without self-consistency. Each member is in the lowest form that was found to keep its phase and its dopants' depth, and their sites in those needn't be alike. It hasn't been checked against measurements. A search with twice the effort, from another seed, found a lower form, by over 0.05 eV a cell, in 3 of 35 of the dopants' depths that keep their phase. The largest gain was 1.05 eV a cell, or 70% of their mean solution energy. With hydrogen on the faces, the levels depend on which of several nearly tied arrangements is lowest. In 33 of our first 94 watered films with several forms, those within 0.1 eV of each other differed by over 0.5 eV in the vacuum's step, and by up to 1.9 eV, or 30% of an ionisation energy. A doped film often has several nearly tied forms, and which is lowest can change the vacuum's step by 1 eV, or as much as its whole size."}], "members": [{"member": "monoclinic (P2₁/c), (-111)", "note": "Its record lists doubts. With the dopants in the second layer, the O vacancy has ended at or partly at the top face, so the values there include its own segregation.", "r²SCAN+rVV10": -0.49, "r²SCAN": -0.49, "PBEsol": -0.47, "LDA": -0.47}, {"member": "polar orthorhombic (Pca2₁), (111), with 2 × (OH⁻ added on the polarisation's positive face and H⁺ added on its negative one)", "note": "Its record lists doubts. Its top is the polarisation's negative face.", "r²SCAN+rVV10": -0.4, "r²SCAN": -0.41, "PBEsol": -0.39, "LDA": -0.4}, {"member": "tetragonal (P4₂/nmc), (101)", "r²SCAN+rVV10": -0.4, "r²SCAN": -0.4, "PBEsol": -0.38, "LDA": -0.38}], "agreement": {"margin": 0.05, "all methods": {"on_each_member's_sign": {"agree": 3, "disagree": 0}, "on_each_pair's_order": {"agree": 2, "disagree": 0, "too_close_to_tell": 1}}, "r²SCAN against r²SCAN+rVV10": {"on_each_member's_sign": {"agree": 3, "disagree": 0}, "on_each_pair's_order": {"agree": 2, "disagree": 0, "too_close_to_tell": 1}, "mean_difference": -0.00333, "mean_absolute_difference_as_percent_of_the_mean_size": 0.8, "mean_absolute_difference_in_changes_between_members_as_percent_of_their_mean_size": 11.1}, "PBEsol against r²SCAN+rVV10": {"on_each_member's_sign": {"agree": 3, "disagree": 0}, "on_each_pair's_order": {"agree": 2, "disagree": 0, "too_close_to_tell": 1}, "mean_difference": 0.0167, "mean_absolute_difference_as_percent_of_the_mean_size": 3.9, "mean_absolute_difference_in_changes_between_members_as_percent_of_their_mean_size": 11.1}, "LDA against r²SCAN+rVV10": {"on_each_member's_sign": {"agree": 3, "disagree": 0}, "on_each_pair's_order": {"agree": 2, "disagree": 0, "too_close_to_tell": 1}, "mean_difference": 0.0133, "mean_absolute_difference_as_percent_of_the_mean_size": 3.1, "mean_absolute_difference_in_changes_between_members_as_percent_of_their_mean_size": 22.2}}}]}